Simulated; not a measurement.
{"formula": "Gd2O2Te", "space_group": "I4/mmm", "property": "magnetic ground state among collinear orders", "method": {"name": "r²SCAN", "program": "dft", "known_error": "On compounds whose moments are Gd's in our tests, it told rightly whether a magnet has a net moment or is an antiferromagnet in 74 of 88, and gave a net moment to 14 of the 68 antiferromagnets. Its competing phases and elements may have used one too. Put on one zero, their energies agreed within 0.13 meV per atom in nine of ten, but about one magnetic run in fifty ended in another state."}, "notes": ["The moments are spins alone, and a site's is that within a sphere whose radius is about 0.4 of its atom's shortest bond.", "The values with spin–orbit coupling rest on a further run, with no atom moved and the spins started along c. All the others leave it out.", "The gap in r²SCAN is typically 20 to 30% too narrow, by our tests."], "caution": "Some of these results are doubtful; see the notes after them.", "structure": {"cell": {"a": 3.963, "c": 12.617}, "sites": [["Gd", "4e", 0, 0, 0.3388], ["O", "4d", 0, 0.5, 0.25], ["Te", "2a", 0, 0, 0]], "relaxed_in": "r²SCAN", "starting_structure": "a measured one from the Crystallography Open Database"}, "values": {"magnetic_order": "antiferromagnetic", "kind_of_order_is_decided_in_this_method": true, "net_moment_μB_per_formula_unit": 0.0, "site_moments_μB": {"Gd": [6.85, -6.85]}, "with_spin_orbit": {"sizes_of_spin_moments_μB": {"Gd": 6.82}}, "without_it_on_the_same_k_points": {"sizes_of_spin_moments_μB": {"Gd": 6.85}}, "list_of_orders": [{"order": "the ground state's order (spins opposed in half of the Gd–Gd pairs at 3.59 Å, all at 3.96 Å, all at 4.07 Å, half at 6.90 Å and all at 6.93 Å)", "energy_meV_per_magnetic_atom": -5.7}, {"order": "spins opposed in all of the Gd–Gd pairs at 3.59 Å, none at 3.96 Å, none at 4.07 Å, all at 6.90 Å and none at 6.93 Å", "energy_meV_per_magnetic_atom": -5.3}, {"order": "spins opposed in all of the Gd–Gd pairs at 3.59 Å, none at 3.96 Å, all at 4.07 Å, none at 6.90 Å and all at 6.93 Å", "energy_meV_per_magnetic_atom": -5.0}, {"order": "spins opposed in half of the Gd–Gd pairs at 3.59 Å, all at 3.96 Å, none at 4.07 Å, half at 6.90 Å and none at 6.93 Å", "energy_meV_per_magnetic_atom": -4.2}, {"order": "parallel spins", "energy_meV_per_magnetic_atom": 0}]}, "ground_state": {"method": "r²SCAN", "program": "dft", "energy_above_hull_meV_per_atom": 0}, "notes_on_the_results": {"notes": ["By their coarse meshes of k-points, the list's energies can be several meV off.", "Spins are opposed in half of the Gd–Gd pairs at 3.59 Å and in all at 3.96 Å. The pairs that Te bridges at over 140° are Gd–Te–Gd at 6.93 Å (180°), all opposed.", "This is the lowest state found from eight collinear starts. The list's distances and energies, per Gd, are from rougher runs with fewer k-points, on the structure relaxed from parallel spins. With the full k-points, and relaxed only where that promised a gain, this state lies 5.6 meV per Gd below parallel spins. Relaxing this order promised next to no gain, so its structure is the one to which the parallel start relaxed. In rougher runs, whose k-points may differ, another magnetic order has nearly the lowest one's energy, and a gap in r²SCAN that is about 0.3 eV narrower. The list leaves out further states, from −3.9 up."]}}